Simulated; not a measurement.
{"series": "Core levels after adsorption of compounds of Ta on bare α-Al₂O₃(0001)", "what_changes": "the ligands", "about": "These values are gathered from the members' own records, and the series may have further members that aren't given here. A pair of members is compared in the methods that have both. The methods disagree on it if two put it in opposite orders, each by more than any stated margin, and it's otherwise too close to tell if one is within that margin. Signs are counted likewise. A percentage is null where the mean size is within the margin. Agreement between methods doesn't show that they're right.", "quantities": [{"quantity": "Ta 4f7/2 binding energy from the clean face's vacuum level, in eV", "methods_and_checks": ["Plane-wave PAW DFT in VASP 6.6.1, as the difference of total energies with and without a core hole, corrected on a surface for the hole's periodic images. Each functional takes the same structure, which r²SCAN+rVV10 in our DFT code relaxed, mostly from a learned potential's proposal. Each element's binding energies are tied to one measured line, so the functionals' agreement on their size shows little, and it's their changes between members that test them. The runs have a frozen core, and on our test molecules r²SCAN's 2p shifts of Al, Si, P and S were on average 6 to 7% larger than all-electron PySCF's, by up to 0.6 eV, and some metals' were off by as large a share or more. A small shift whose initial- and final-state parts nearly cancel can be off by a larger one. A member with unlike atoms of an element gives the sort that its note names. Unless the quantity names an element, that atom can be of another element from one member to the next, as the one that binds comes first. Outside metals each face has its own zero, its vacuum level, so a change of binding energy between faces includes that of their potentials, and spectra wouldn't show it as it stands. Members can differ in their site and coverage, and their own records have the known errors."], "members": [{"member": "TaF5", "note": "4f7/2 of Ta in TaF5, bonded to 5 F, and to 3 O of the surface; its own record has a doubt; its sort is unchecked against measurements. Its energy was slow to settle, probably as electrons drifted into a level that the hole pulls down, so every functional's value may include some or all of that transfer. Its values, but for PBEsol's, are from a second start, which stops sooner, with less transfer of electrons, and where a transfer is real the first may be the better.", "r²SCAN": 33.33, "HSE06": 33.48, "PBEsol": 32.66}, {"member": "TaCl5", "note": "4f7/2 of Ta in TaCl5, bonded to 5 Cl, and to 3 O of the surface; its own record has a doubt; its sort is unchecked against measurements. Its energy was slow to settle, probably as electrons drifted into a level that the hole pulls down, so every functional's value may include some or all of that transfer. Its values, but for PBEsol's, are from a second start, which stops sooner, with less transfer of electrons, and where a transfer is real the first may be the better.", "HSE06": 32.49, "PBEsol": 31.78}, {"member": "Ta(NMe2)5", "note": "4f7/2 of Ta in Ta(NMe2)5, bonded to 5 N; its own record has a doubt; its sort is unchecked against measurements", "r²SCAN": 30.73, "HSE06": 30.75, "PBEsol": 30.25}, {"member": "Ta(NtBu)(NEt2)3", "note": "4f7/2 of Ta in Ta(NtBu)(NEt2)3, bonded to 4 N, and to O of the surface; its own record has a doubt; its sort is unchecked against measurements", "r²SCAN": 30.04, "HSE06": 29.96, "PBEsol": 29.62}]}, {"quantity": "shift of the named atom's line from the free molecule's, in eV", "methods_and_checks": ["Plane-wave PAW DFT in VASP 6.6.1, as the difference of total energies with and without a core hole, corrected on a surface for the hole's periodic images. Each functional takes the same structure, which r²SCAN+rVV10 in our DFT code relaxed, mostly from a learned potential's proposal. Each element's binding energies are tied to one measured line, so the functionals' agreement on their size shows little, and it's their changes between members that test them. The runs have a frozen core, and on our test molecules r²SCAN's 2p shifts of Al, Si, P and S were on average 6 to 7% larger than all-electron PySCF's, by up to 0.6 eV, and some metals' were off by as large a share or more. A small shift whose initial- and final-state parts nearly cancel can be off by a larger one. A member with unlike atoms of an element gives the sort that its note names. Unless the quantity names an element, that atom can be of another element from one member to the next, as the one that binds comes first. Outside metals each face has its own zero, its vacuum level, so a change of binding energy between faces includes that of their potentials, and spectra wouldn't show it as it stands. Members can differ in their site and coverage, and their own records have the known errors."], "members": [{"member": "TaF5", "note": "4f7/2 of Ta in TaF5, bonded to 5 F, and to 3 O of the surface; counted from free TaF5's Ta bonded to 5 F; its own record has a doubt; its sort is unchecked against measurements. Its energy was slow to settle, probably as electrons drifted into a level that the hole pulls down, so every functional's value may include some or all of that transfer. Its values, but for PBEsol's, are from a second start, which stops sooner, with less transfer of electrons, and where a transfer is real the first may be the better.", "r²SCAN": -2.65, "HSE06": -2.65, "PBEsol": -2.67}, {"member": "TaCl5", "note": "4f7/2 of Ta in TaCl5, bonded to 5 Cl, and to 3 O of the surface; counted from free TaCl5's Ta bonded to 5 Cl; its own record has a doubt; its sort is unchecked against measurements. Its energy was slow to settle, probably as electrons drifted into a level that the hole pulls down, so every functional's value may include some or all of that transfer. Its values, but for PBEsol's, are from a second start, which stops sooner, with less transfer of electrons, and where a transfer is real the first may be the better.", "HSE06": -1.36, "PBEsol": -1.47}, {"member": "Ta(NMe2)5", "note": "4f7/2 of Ta in Ta(NMe2)5, bonded to 5 N; counted from free Ta(NMe2)5's Ta bonded to 5 N; its own record has a doubt; its sort is unchecked against measurements", "r²SCAN": 1.35, "HSE06": 1.41, "PBEsol": 1.35}, {"member": "Ta(NtBu)(NEt2)3", "note": "4f7/2 of Ta in Ta(NtBu)(NEt2)3, bonded to 4 N, and to O of the surface; counted from free Ta(NtBu)(NEt2)3's Ta bonded to 4 N; its own record has a doubt; its sort is unchecked against measurements", "r²SCAN": 1.2, "HSE06": 1.24, "PBEsol": 1.17}]}, {"quantity": "shift from the substrate's own line, of a surface atom that the species has changed, in eV", "methods_and_checks": ["Plane-wave PAW DFT in VASP 6.6.1, as the difference of total energies with and without a core hole, corrected on a surface for the hole's periodic images. Each functional takes the same structure, which r²SCAN+rVV10 in our DFT code relaxed, mostly from a learned potential's proposal. Each element's binding energies are tied to one measured line, so the functionals' agreement on their size shows little, and it's their changes between members that test them. The runs have a frozen core, and on our test molecules r²SCAN's 2p shifts of Al, Si, P and S were on average 6 to 7% larger than all-electron PySCF's, by up to 0.6 eV, and some metals' were off by as large a share or more. A small shift whose initial- and final-state parts nearly cancel can be off by a larger one. A member with unlike atoms of an element gives the sort that its note names. Unless the quantity names an element, that atom can be of another element from one member to the next, as the one that binds comes first. Outside metals each face has its own zero, its vacuum level, so a change of binding energy between faces includes that of their potentials, and spectra wouldn't show it as it stands. Members can differ in their site and coverage, and their own records have the known errors."], "members": [{"member": "TaF5", "note": "1s of surface O bonded to 3 Al, and to Ta of the species; its sort is unchecked against measurements", "r²SCAN": 1.07, "HSE06": 1.14, "PBEsol": 1.03}, {"member": "TaCl5", "note": "1s of surface O bonded to 3 Al, and to Ta of the species; its sort is unchecked against measurements", "r²SCAN": 1.01, "HSE06": 1.08, "PBEsol": 0.98}, {"member": "Ta(NMe2)5", "note": "2p3/2 of surface Al bonded to 3 O, and to N of the species; the mean of 1 at -1.06 and 1 at -0.68 in r²SCAN; its own record has a doubt; its sort is unchecked against measurements", "r²SCAN": -0.87, "HSE06": -0.81, "PBEsol": -0.75}, {"member": "Ta(NtBu)(NEt2)3", "note": "1s of surface O bonded to 3 Al, and to Ta of the species; its own record has a doubt; its sort is unchecked against measurements", "r²SCAN": 0.38, "HSE06": 0.44, "PBEsol": 0.35}], "agreement": {"margin": 0.1, "all methods": {"on_each_member's_sign": {"agree": 4, "disagree": 0}, "on_each_pair's_order": {"agree": 5, "disagree": 0, "too_close_to_tell": 1}}, "HSE06 against r²SCAN": {"on_each_member's_sign": {"agree": 4, "disagree": 0}, "on_each_pair's_order": {"agree": 5, "disagree": 0, "too_close_to_tell": 1}, "mean_difference": 0.065, "mean_absolute_difference_as_percent_of_the_mean_size": 7.8, "mean_absolute_difference_in_changes_between_members_as_percent_of_their_mean_size": 0.6}, "PBEsol against r²SCAN": {"on_each_member's_sign": {"agree": 4, "disagree": 0}, "on_each_pair's_order": {"agree": 5, "disagree": 0, "too_close_to_tell": 1}, "mean_difference": 0.005, "mean_absolute_difference_as_percent_of_the_mean_size": 6.6, "mean_absolute_difference_in_changes_between_members_as_percent_of_their_mean_size": 7.4}}}, {"quantity": "N 1s binding energy from the clean face's vacuum level, in eV", "methods_and_checks": ["Plane-wave PAW DFT in VASP 6.6.1, as the difference of total energies with and without a core hole, corrected on a surface for the hole's periodic images. Each functional takes the same structure, which r²SCAN+rVV10 in our DFT code relaxed, mostly from a learned potential's proposal. Each element's binding energies are tied to one measured line, so the functionals' agreement on their size shows little, and it's their changes between members that test them. The runs have a frozen core, and on our test molecules r²SCAN's 2p shifts of Al, Si, P and S were on average 6 to 7% larger than all-electron PySCF's, by up to 0.6 eV, and some metals' were off by as large a share or more. A small shift whose initial- and final-state parts nearly cancel can be off by a larger one. A member with unlike atoms of an element gives the sort that its note names. Unless the quantity names an element, that atom can be of another element from one member to the next, as the one that binds comes first. Outside metals each face has its own zero, its vacuum level, so a change of binding energy between faces includes that of their potentials, and spectra wouldn't show it as it stands. Members can differ in their site and coverage, and their own records have the known errors."], "members": [{"member": "Ta(NMe2)5", "note": "1s of N in Ta(NMe2)5, bonded to 2 C and Ta, and to Al of the surface; the mean of 1 at 403.42 and 1 at 404.27 in r²SCAN; its own record has a doubt; its sort is unchecked against measurements", "r²SCAN": 403.85, "HSE06": 403.95, "PBEsol": 404.0}, {"member": "Ta(NtBu)(NEt2)3", "note": "1s of N in Ta(NtBu)(NEt2)3, bonded to 2 C and Ta, and to Al of the surface; its own record has a doubt; its sort is unchecked against measurements", "r²SCAN": 403.08, "HSE06": 403.17, "PBEsol": 403.27}], "agreement": {"margin": 0.1, "all methods": {"on_each_member's_sign": {"agree": 2, "disagree": 0}, "on_each_pair's_order": {"agree": 1, "disagree": 0}}, "HSE06 against r²SCAN": {"on_each_member's_sign": {"agree": 2, "disagree": 0}, "on_each_pair's_order": {"agree": 1, "disagree": 0}, "mean_difference": 0.095, "mean_absolute_difference_as_percent_of_the_mean_size": 0.0, "mean_absolute_difference_in_changes_between_members_as_percent_of_their_mean_size": 1.3}, "PBEsol against r²SCAN": {"on_each_member's_sign": {"agree": 2, "disagree": 0}, "on_each_pair's_order": {"agree": 1, "disagree": 0}, "mean_difference": 0.17, "mean_absolute_difference_as_percent_of_the_mean_size": 0.0, "mean_absolute_difference_in_changes_between_members_as_percent_of_their_mean_size": 5.2}}}, {"quantity": "C 1s binding energy from the clean face's vacuum level, in eV", "methods_and_checks": ["Plane-wave PAW DFT in VASP 6.6.1, as the difference of total energies with and without a core hole, corrected on a surface for the hole's periodic images. Each functional takes the same structure, which r²SCAN+rVV10 in our DFT code relaxed, mostly from a learned potential's proposal. Each element's binding energies are tied to one measured line, so the functionals' agreement on their size shows little, and it's their changes between members that test them. The runs have a frozen core, and on our test molecules r²SCAN's 2p shifts of Al, Si, P and S were on average 6 to 7% larger than all-electron PySCF's, by up to 0.6 eV, and some metals' were off by as large a share or more. A small shift whose initial- and final-state parts nearly cancel can be off by a larger one. A member with unlike atoms of an element gives the sort that its note names. Unless the quantity names an element, that atom can be of another element from one member to the next, as the one that binds comes first. Outside metals each face has its own zero, its vacuum level, so a change of binding energy between faces includes that of their potentials, and spectra wouldn't show it as it stands. Members can differ in their site and coverage, and their own records have the known errors."], "members": [{"member": "Ta(NMe2)5", "note": "1s of C in Ta(NMe2)5, bonded to 3 H and N; the mean of 2 at 290.37 and 8 at 290.63 in r²SCAN; its own record has a doubt; its sort is unchecked against measurements", "r²SCAN": 290.58, "HSE06": 290.62, "PBEsol": 290.56}, {"member": "Ta(NtBu)(NEt2)3", "note": "1s of C in Ta(NtBu)(NEt2)3, bonded to 2 H, N and C; the mean of 4 at 290.32 and 2 at 290.75 in r²SCAN; its own record has a doubt; its sort is unchecked against measurements", "r²SCAN": 290.46, "HSE06": 290.5, "PBEsol": 290.49}], "agreement": {"margin": 0.1, "all methods": {"on_each_member's_sign": {"agree": 2, "disagree": 0}, "on_each_pair's_order": {"agree": 0, "disagree": 0, "too_close_to_tell": 1}}, "HSE06 against r²SCAN": {"on_each_member's_sign": {"agree": 2, "disagree": 0}, "on_each_pair's_order": {"agree": 1, "disagree": 0}, "mean_difference": 0.04, "mean_absolute_difference_as_percent_of_the_mean_size": 0.0, "mean_absolute_difference_in_changes_between_members_as_percent_of_their_mean_size": 0.0}, "PBEsol against r²SCAN": {"on_each_member's_sign": {"agree": 2, "disagree": 0}, "on_each_pair's_order": {"agree": 0, "disagree": 0, "too_close_to_tell": 1}, "mean_difference": 0.005, "mean_absolute_difference_as_percent_of_the_mean_size": 0.0, "mean_absolute_difference_in_changes_between_members_as_percent_of_their_mean_size": 41.7}}}]}